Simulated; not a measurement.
{"formula": "BaAg2SiSe2S2", "space_group": "C2", "property": "spin–orbit splittings at the band edges", "method": {"name": "r²SCAN with spin–orbit coupling", "program": "dft", "known_error": "In our tests on 11 semiconductors with no atom heavier than tellurium, r²SCAN's split-off energies were typically 5% under the measured ones (in Carrier and Wei, arXiv:cond-mat/0403409), while its gaps are usually too narrow, and its spin splittings have had only one test against measurement (Sakano et al., arXiv:1205.3005)."}, "notes": ["The bands, and so the gap, were made self-consistent with spin–orbit coupling, with no atom moved.", "Coordinates of k are in the reciprocal axes of the conventional cell.", "The remaining notes are on the crystal's structure and ground state.", "r²SCAN+rVV10 puts Cu's and Ag's filled d levels too high, so such a compound's gap is typically 0.6 to 1.1 eV too narrow, and can close."], "structure": {"cell": {"a": 10.534, "b": 6.846, "c": 7.009, "beta": 130.06}, "sites": [["Ag", "4c", 0.197, 0, 0.6848], ["Ba", "2a", 0, 0.0231, 0], ["Si", "2b", 0, 0.4932, 0.5], ["Se", "4c", 0.1475, 0.6894, 0.8432], ["S", "4c", 0.1583, 0.3188, 0.48]], "relaxed_in": "r²SCAN+rVV10", "starting_structure": "a calculated one from the Open Quantum Materials Database"}, "values": {"r²SCAN_gap_without_the_coupling_eV": 1.04, "r²SCAN_gap_with_the_coupling_eV": 1.04, "valence_top_at": "zone-boundary point k = (1, 0, 0)", "conduction_bottom_at": "Γ", "valence_spin_splitting_meV": 0, "valence_spin_splitting_coefficient_α_eV_Å": 0.07, "conduction_spin_splitting_meV": 0, "conduction_spin_splitting_coefficient_α_eV_Å": "under 0.05"}, "ground_state": {"method": "r²SCAN+rVV10", "program": "dft", "energy_above_hull_meV_per_atom": 12, "magnetic_order": "none"}, "notes_on_the_results": {"notes": ["Without the coupling, neither edge is a threefold level that lies clear of the other bands, so no split-off energy is given.", "Spins at the valence edge: the band's two branches lie within 1 meV of each other. Near the zone-boundary point k = (1, 0, 0) they part by 2αk, with a linear coefficient α of 0.07 eV Å along [1 0 3], 0.05 along [0 1 0], and under 0.05 at right angles to both. The spins mix Rashba's pattern with Dresselhaus's. Their component along any one axis makes up at most 56% of their squared length, with each direction of k weighted by its splitting squared. Rashba's pattern makes up 49% of the spins' squared length, with the same weights.", "Spins at the conduction edge: the band's two branches lie within 1 meV of each other. Near Γ they have no splitting that is linear in k, or one with a coefficient under 0.05 eV Å. The fit gives about 0.049, which is too small to be resolved here."]}, "run_times": {"this_property": ["r²SCAN single point, 2 runs (8 atoms): 11 s (60 k-points) and 18 s (192 k-points) on 4 vCPUs (AMD EPYC).", "r²SCAN single point with band energies, 2 runs (8 atoms, 60 k-points): 15 s (bands at 22 k-points) and 25 s (bands at 116 k-points) on 4 vCPUs (AMD EPYC).", "r²SCAN+SOC single point with band energies (8 atoms, 60 k-points, with a search for the band edges over many further k-points): 39 s on 16 vCPUs (AMD EPYC).", "Together these used 15 vCPU-minutes."]}}